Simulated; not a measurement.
{"formula": "Ge7Si9", "space_group": "P1", "property": "effective masses", "method": {"name": "r²SCAN without spin–orbit coupling or phonons, as the bare bands' conductivity masses, averaged over each edge's carriers at 300 K", "program": "The DFT code and BoltzTraP2 26.3.1", "known_error": "In our tests against HSE06 with spin–orbit coupling, r²SCAN's mean masses were 8% off for the electrons of 12 semiconductors and 13% off for the holes of nine, which were mostly too light."}, "notes": ["A carrier's mass is the harmonic mean over directions.", "The distance to the next band is the least at one k-point, among the states within 0.1 eV of the edge.", "Coordinates of k are in the reciprocal axes of the conventional cell."], "caution": "Some of these results are doubtful; see the notes after them.", "structure": {"cell": {"a": 7.827, "b": 7.831, "c": 11.07, "alpha": 90, "beta": 89.99, "gamma": 90}, "sites": [["Ge", "1a", 0, 0, 0], ["Ge", "1a", 0.0003, 0.4942, 0.4994], ["Ge", "1a", 0.2482, 0.494, 0.1236], ["Ge", "1a", 0.2503, 0.7521, 0.2481], ["Ge", "1a", 0.252, 0.4981, 0.6296], ["Ge", "1a", 0.4953, 0.2483, 0.3771], ["Ge", "1a", 0.4953, 0.7504, 0.8791], ["Ge", "1a", 0.4992, 0.7494, 0.3796], ["Ge", "1a", 0.7463, 0.4941, 0.627], ["Ge", "1a", 0.748, 0.7494, 0.2465], ["Ge", "1a", 0.75, 0.0039, 0.6256], ["Ge", "1a", 0.7519, 0.2483, 0.249], ["Ge", "1a", 0.7519, 0.7495, 0.7528], ["Ge", "1a", 0.9991, 0.7532, 0.3768], ["Si", "1a", 0.0028, 0.0035, 0.502], ["Si", "1a", 0.0027, 0.2447, 0.3744], ["Si", "1a", 0.0027, 0.7469, 0.8764], ["Si", "1a", 0.2466, 0.2457, 0.2506], ["Si", "1a", 0.2465, 0.752, 0.7517], ["Si", "1a", 0.2483, 0.0001, 0.6282], ["Si", "1a", 0.2499, 0.246, 0.7538], ["Si", "1a", 0.2518, 0.0035, 0.1251], ["Si", "1a", 0.4957, 0, 0.5045], ["Si", "1a", 0.4984, 0.0037, 0.0024], ["Si", "1a", 0.498, 0.4978, 0.5021], ["Si", "1a", 0.4991, 0.2478, 0.8766], ["Si", "1a", 0.5008, 0.4945, 1.0001], ["Si", "1a", 0.7465, 0, 0.1228], ["Si", "1a", 0.7483, 0.2483, 0.7551], ["Si", "1a", 0.7499, 0.4978, 0.1213], ["Si", "1a", 0.9975, 0.498, 0.9975], ["Si", "1a", 0.9992, 0.2511, 0.8742]], "relaxed_in": "r²SCAN", "starting_structure": "a calculated one from the Open Quantum Materials Database"}, "values": {"electron_mass_mₑ": 0.33, "electron_masses_by_direction_mₑ": {"at 3° from the normal to the bc plane": 0.23, "at 3° from b": 0.28, "along c": 0.77}, "electron_density_of_states_mass_mₑ": 0.72, "effective_density_of_conduction_states_at_300_K_per_cm3": 1.5e+19, "conduction_bottom_at": "zone-boundary point k = (0, 0, 0.5)", "distance_to_the_next_conduction_band_eV": 0.04, "hole_mass_mₑ": 0.29, "hole_masses_by_direction_mₑ": {"at 14° from a": 0.22, "at 14° from the normal to the ab plane": 0.3, "at 3° from the normal to the ac plane": 0.38}, "hole_density_of_states_mass_mₑ": 0.68, "effective_density_of_valence_states_at_300_K_per_cm3": 1.4e+19, "valence_top_at": "Γ", "distance_to_the_next_valence_band_eV": 0.0}, "ground_state": {"method": "r²SCAN", "program": "dft", "energy_above_hull_meV_per_atom": 9, "magnetic_order": "none"}, "notes_on_the_results": {"notes": ["A check of the slopes at some points suggests that the interpolation makes the holes about 11% too heavy.", "The remaining notes are on the crystal's structure and ground state.", "At its size, the gap in r²SCAN is typically 20 to 40% too narrow, by our tests, and can be under half the real one."]}, "run_times": {"this_property": ["r²SCAN single point with band energies, 6 runs (32 atoms, 36 k-points): from 47 s (bands at 46 k-points) to 2.6 min (bands at 320 k-points) on 16 vCPUs (AMD EPYC), summing to 11 min.", "BoltzTraP2, band interpolation and Boltzmann transport (32 atoms, 11 bands, 649 irreducible k-points): 33 s on 4 vCPUs (AMD EPYC).", "Together these used 3.0 vCPU-hours."]}}